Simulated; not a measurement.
{"formula": "YSiS3", "space_group": "P2_1/c", "property": "large polarons", "method": {"name": "r²SCAN, by Fröhlich's model and Feynman's solution of it, from the band masses, the Born charges and the vibrations at Γ", "program": "dft", "known_error": "In our tests on six simple semiconductors and halides, the electrons' coupling lay within 20% of the value that follows from measurements in five (listed by Devreese, arXiv:cond-mat/0004497) and was half of it in CuCl (whose measured phonon we took from memory), and holes, edges of d or f bands and compounds of Pb, Bi or Po weren't tested."}, "notes": ["Masses are in electron masses, at the polar phonons' energy from each band edge, and α is the Fröhlich coupling. The model leaves out short-range forces, which can trap a carrier whatever its α.", "Here k is in the reciprocal vectors of the cell that is given.", "The remaining notes are on the crystal's structure and ground state.", "The gap in r²SCAN is typically 20 to 30% too narrow, by our tests."], "values": {"electron_frohlich_coupling": 3.24, "electron_polaron_binding_meV": 105, "electron_polaron_mass_m_e": 4.2, "hole_frohlich_coupling": 2.21, "hole_polaron_binding_meV": 71, "hole_polaron_mass_m_e": 1.8, "mean_longitudinal_polar_phonon_meV": 31}, "structure": {"cell": {"a": 6.489, "b": 7.182, "c": 10.977, "beta": 123.32}, "sites": [["Y", "4e", 0.2095, 0.1255, 0.2532], ["Si", "4e", 0.148, 0.6059, 0.067], ["S", "4e", 0.0684, 0.1767, 0.9247], ["S", "4e", 0.2817, 0.6901, 0.9382], ["S", "4e", 0.4164, 0.0221, 0.765]], "relaxed_in": "r²SCAN", "starting_structure": "a calculated one from the Alexandria database"}, "ground_state": {"method": "r²SCAN", "program": "dft", "energy_above_hull_meV_per_atom": 32, "magnetic_order": "none"}, "notes_on_the_results": {"notes": ["ε∞ is 6.25 and ε₀ is 15.6, and 1/ε∞ − 1/ε₀, as a mean over directions, is 0.0950. The longitudinal polar modes that screen most lie between 18 and 68 meV. One mean stands for them only roughly.", "Electrons, at a point near k = (0.43, 0, −0.43): the conductivity mass is 2.0, and α uses ⟨√m⟩² = 2.5. Summed over the polar modes, α is 3.24, and with a mean phonon of 31 meV the length √(ħ/2mω) is 7.0 Å. The polaron is bound by 105 meV, and its mass is 4.2.", "Holes, at Γ: the conductivity mass is 1.1, and α uses ⟨√m⟩² = 1.2. Summed over the polar modes, α is 2.21, and with a mean phonon of 31 meV the length √(ħ/2mω) is 10.0 Å. The polaron is bound by 71.3 meV, and its mass is 1.8. With the band's anisotropy, the coupling adds to the polaron's mass, to first order, as α = 2.70 would in a round band. By direction and band, the masses run from about 0.61 to 4.0 or more, so one mass stands for them only roughly.", "Each band within 0.12 eV of an edge is calculated out to 0.4 Å⁻¹ from it, and interpolated smoothly between the calculated directions. The conductivity mass is from the carriers' mean squared speed in those bands, by Boltzmann's weights. Their kT is set to two fifths of the phonons' energy, so that a parabolic band's current would be carried at that energy.", "For the coupling and the range of masses, a band is taken as a parabola in each direction, which understates α and the polaron's mass where it flattens further out. Where it doesn't reach the phonons' energy, the parabola is fitted where it comes nearest to that, and is rough. In the coupling, a split-off band counts by its Boltzmann factor at 300 K, or is left out if it's over 0.04 eV away and flat in some direction. A polaron's mass is the conductivity mass times the factor that Feynman's whole solution gives for the ellipsoid that best fits its band."]}, "run_times": {"this_property": ["r²SCAN DFPT Γ-point phonons, permittivity and Born charges with their ground state (20 atoms, 36 k-points, further k-points of its own for the field's response): 74 s on 16 vCPUs (Intel Xeon).", "r²SCAN single point with band energies, 2 runs (20 atoms, 24 k-points): 15 s (bands at 105 k-points) and 18 s (bands at 197 k-points) on 16 vCPUs (Intel Xeon).", "r²SCAN single point with band energies, 3 runs (20 atoms, 24 k-points): from 9 s (bands at 1 k-point) to 11 s (bands at 8 k-points) on 4 vCPUs (Intel Xeon), summing to 31 s.", "Together these used 31 vCPU-minutes."]}}